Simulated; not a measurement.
{"reaction": "[Hf(OH)₄(H₂O)₂] + C₅H₉NO₂ ⇌ [Hf(C₅H₉NO₂)(OH)₄(H₂O)] + H₂O", "what": "Exchange of hydroxide, oxide or water for C₅H₉NO₂, to give Hf(IV) with 1 × L-prolinate, at a net charge of 0", "ligand": {"name": "L-prolinate", "as_a_neutral_molecule": "C₅H₉NO₂", "SMILES_without_its_movable_protons,_and_with_its_donors_numbered": "[O-:2]C(=[O:3])[C@@H]1CCC[NH:1]1"}, "about": "An equilibrium in water at 25 °C and infinite dilution, of the sort that decides what wet etches, cleans and polishes dissolve and keep in solution. A complex here has one central atom, and is given in its lowest form found, with whatever number of bound waters that has. Ions and ligands are crossed to fill series, so many of these species would really precipitate, polymerise or react further, or form too slowly to be seen, and none of that is considered.", "series": ["Exchange of hydroxide, oxide or water for C₅H₉NO₂, to give M(IV) with 1 × L-prolinate, at a net charge of 0", "Exchange of hydroxide, oxide or water for L, with a charge of 0, to give Hf(IV) with 1 × L, at a net charge of 0", "Exchange of hydroxide, oxide or water for C₅H₉NO₂, to give Hf(IV) with n × L-prolinate, at a net charge of 0", "Exchange of hydroxide, oxide or water for C₅H₉NO₂, to give Hf(IV) with 1 × L-prolinate, at a net charge of q"], "method": {"solvent": "There are two models of the water, both inside a continuum. The fuller one gives each solute 12 explicit outer waters, beyond any that are bound to its centre. The other has no outer waters. The continuum has no hydrogen bonds, and hydrates small or highly charged ions too weakly, so without outer waters a reaction that neutralises charge is often too favourable by many powers of ten.", "structures": "The learned potential OrbMol-v2, with a cheap continuum and corrections from DFT, searched the number of bound waters, the donors, the protons' places, the shape and the conformation. The lowest forms were then relaxed in B3LYP-D4 by PySCF, in C-PCM water with SMD's radii, with def2-SVP on H to F, def2-TZVP on heavier atoms (less the main groups' f functions), and diffuse functions on N, chalcogens and halogens. They were ranked by their free energy in ωB97M-V, the main method, less 8 kJ/mol for each bound water, which is our estimate of its gain from outer waters. The lowest was given outer waters, as were any close second and any likely form with one or two more bound waters, which may last only among outer ones. The lowest of those was then taken, by that method and the potential's vibrations, or by DFT's own where those were in doubt. It's used in every method. The model with no outer waters uses the form from which that cluster was begun, which needn't be its own lowest. Except under its clusters, a species is described below as it is with no outer waters.", "outer_waters": "The learned potential searched about 250 arrangements of the outer waters on that form, and B3LYP-D4 relaxed the whole of the likeliest cluster in which the solute keeps its protons and ligands. Its vibrations are from one-sided differences of DFT's forces, less the potential's estimate of their anharmonic error. A solute X has the chemical potential of X(H₂O)₁₂, less that of (H₂O)₁₂ at a twelfth of the liquid's concentration. One minimum so stands for the liquid's many arrangements. Bound waters may come off as it relaxes, which leaves more than 12 outer ones, and those further ones are subtracted at water's own chemical potential. The solute's conformation isn't searched again among the waters, so it may keep an inner hydrogen bond that they would really open. A free ligand, or an ion with only water's ligands, usually has the mean of two or three independent searches. Any CCSD(T) value with outer waters is ωB97M-V's, plus what CCSD(T) changes in the reaction without them, in which each proton is for this counted as H₃O⁺ less H₂O. There is none if a species has another form among the waters.", "free_energies": "All methods share the terms for nuclear motion: a rigid rotor with B3LYP-D4's unscaled harmonic vibrations, from differences of its forces, with Grimme's free-rotor entropy for modes under about 100 cm⁻¹. Small imaginary wavenumbers, which waters' nearly free turns often give, count as real. The terms include the spin's multiplicity and the symmetry number, which for a complex and its clusters is that of its donors on the nearest ideal polyhedron, halved if it's chiral and its ligand isn't. A linear complex has the whole molecule's, if that is larger. Other forms, conformers and orbital degeneracy aren't counted. Solutes are at 1 mol/L, and water is the pure liquid.", "stand_ins": "So it searched again, with a closed-shell element standing in for the centre, for the outer waters of [Hf(OH)₄(H₂O)₂], and for the outer waters of [Hf(C₅H₉NO₂)(OH)₄(H₂O)]. DFT relaxed both results with the real element, and the second was taken if it was clearly lower or a new form.", "energies": "Final energies are single points by PySCF, in the def2-TZVPD basis with density fitting, in SMD's continuum of water at 25 °C, with SMD18's radii for Br and I and at least 2 Å for each metal. Elements past Kr have def2's scalar-relativistic core potentials, and there is no other relativity, no spin–orbit coupling and no counterpoise correction. The second continuum is C-PCM, with 1.2 times the van der Waals radii (1.32 Å for H, and at least 2.4 Å for metals) and no surface tensions. The values in a vacuum are on the same structures. There most ions with two or more negative charges don't bind their last electrons, which only the basis holds in.", "water": "With outer waters, a water molecule's chemical potential is the step from (H₂O)₁₂ to (H₂O)₁₃, by the means of about 16 searches of each. Without them, it's that of one molecule in the continuum, at 55.34 mol/L.", "properties": "Charges, spins and Wiberg's bond orders are of ωB97M-V's orbitals in SMD, in intrinsic atomic orbitals that are built on the free atoms' Hartree–Fock orbitals. The frontier levels are that calculation's too, where the lowest empty one is often a diffuse state, and the dipole is about the centre of mass.", "tests": "Of 464 species that were searched again with twice the starts, 13 came out over 14 kJ/mol lower with outer waters, which is 2.5 powers of ten in a constant, and 13 as much higher. The largest fall was 25 kJ/mol. Of 925 searches of outer waters on ions that had several, 1 ended over 25 kJ/mol above their middle one, or the lower of two. Such a stray is left out, but wouldn't be noticed in a complex with a ligand, which nearly always has only one. In 189 reactions with no outer waters, ωB97M-V/def2-QZVPPD was 2.9 kJ/mol from the main method on average (4.2% of their free energies' mean size). In 189 reactions with no outer waters, ωB97M-V by Psi4 was 0.9 kJ/mol from the main method on average (1.3% of their free energies' mean size).", "runs": "The runs below include those on rival forms, whose warnings needn't apply to the forms that are used."}, "results": [{"model": "with 12 outer waters", "equation": "[Hf(OH)₄(H₂O)₂] + C₅H₉NO₂ ⇌ [Hf(C₅H₉NO₂)(OH)₄(H₂O)] + H₂O", "known_error": "We found too few measured constants of this sort to check it. As a rough guide, this is the check of our binding constants. Against 553 binding constants that were measured, or follow from measured constants, ωB97M-V's values with 12 outer waters were 2.5 powers of ten off on average (50% of their mean size), with a mean error of +1.8.", "scatter": "Independent searches of one solute's outer waters scatter by about 6 kJ/mol, which here is a standard deviation of about 1.3 in the value.", "log₁₀ K of exchange": {"ωB97M-V": 2.0, "PBE0-D3(BJ)": 2.3, "r²SCAN-D4": 1.4}, "agreement": "The 3 methods agree in sign, and span 0.9, or 45% of ωB97M-V's value. They share the structures and the model of the water, whose errors aren't in that spread."}, {"model": "with no outer waters", "equation": "[Hf(OH)₄(H₂O)₂] + C₅H₉NO₂ ⇌ [Hf(C₅H₉NO₂)(OH)₄(H₂O)] + H₂O", "known_error": "We found too few measured constants of this sort to check it. As a rough guide, this is the check of our binding constants. Against 553 binding constants that were measured, or follow from measured constants, ωB97M-V's values with no outer waters were 9.3 powers of ten off on average (185% of their mean size), with a mean error of +9.3.", "log₁₀ K of exchange": {"ωB97M-V": 3.1, "PBE0-D3(BJ)": 3.1, "r²SCAN-D4": 3.1, "LC-ωPBE-D3(BJ)": 3.2}, "agreement": "The 4 methods agree in sign, and span 0.1, or 3% of ωB97M-V's value. They share the structures and the model of the water, whose errors aren't in that spread.", "in_another_continuum": {"ωB97M-V in C-PCM": 5.1}}], "free_energy's_parts_kJ_per_mol": {"ωB97M-V energy in a vacuum": -95.6, "ωB97M-V SMD solvation": 54.6, "B3LYP-D4 nuclear motion, with spin and symmetry": 23.2, "total with no outer waters": -17.7, "ωB97M-V change to the model with outer waters": 6.0, "total with 12 outer waters": -11.6}, "species": [{"species": "[Hf(OH)₄(H₂O)₂]", "spin": "singlet", "coordination_number": 6, "shape": "distorted octahedral", "opposite_each_other": ["H₂O and OH", "H₂O and OH", "OH and OH"], "bonds_to_the_centre": [{"donor": "OH", "B3LYP-D4_lengths_Å": [2.021, 2.024, 2.038, 2.04], "ωB97M-V_bond_orders": [0.82, 0.81, 0.76, 0.76]}, {"donor": "H₂O", "B3LYP-D4_lengths_Å": [2.356, 2.368], "ωB97M-V_bond_orders": [0.29, 0.28]}], "ωB97M-V_charges_e": {"Hf": 1.69, "H₂O, on average": 0.17, "OH, on average": -0.51}, "most_positive_proton": {"on": "O", "ωB97M-V_charge_e": 0.435, "B3LYP-D4_bond_length_Å": 0.971}, "ωB97M-V_levels_eV": {"highest filled": -10.552, "lowest empty": 0.599}, "ωB97M-V_dipole_D": 15.72, "ωB97M-V_SMD_solvation_energy_kJ_per_mol": -217.2, "B3LYP-D4_zero_point_energy_kJ_per_mol": 253.5, "symmetry_number": 2, "searched": {"relaxations by the learned potential": 264, "constitutions ranked by DFT": 9, "forms that DFT began to relax": 6}, "other_forms": [{"form": "[Hf(OH)₄(H₂O)]", "spin": "singlet", "shape": "trigonal bipyramidal", "donors": {"OH": 4, "H₂O": 1}, "free_energy_above_it_with_no_outer_waters_kJ_per_mol": {"ωB97M-V": 10.7, "PBE0-D3(BJ)": 4.7, "r²SCAN-D4": 11.2, "LC-ωPBE-D3(BJ)": 7.1}}], "its_clusters_with_outer_waters": [{"hydrogen_bonds_given_to_the_outer_waters": 7, "hydrogen_bonds_taken_from_them": 5, "ωB97M-V_charge_on_them_e": 0.03, "B3LYP-D4_bonds_to_the_centre_Å": {"OH": [1.998, 2.036, 2.067, 2.097], "H₂O": [2.283, 2.369]}, "ωB97M-V_chemical_potential_less_that_with_no_outer_waters_kJ_per_mol": -18.2}, {"hydrogen_bonds_given_to_the_outer_waters": 8, "hydrogen_bonds_taken_from_them": 5, "ωB97M-V_charge_on_them_e": 0.0, "B3LYP-D4_bonds_to_the_centre_Å": {"OH": [2.013, 2.021, 2.071, 2.114], "H₂O": [2.293, 2.334]}, "ωB97M-V_chemical_potential_less_that_with_no_outer_waters_kJ_per_mol": -17.4}, {"hydrogen_bonds_given_to_the_outer_waters": 6, "hydrogen_bonds_taken_from_them": 4, "ωB97M-V_charge_on_them_e": 0.13, "B3LYP-D4_bonds_to_the_centre_Å": {"OH": [2.0, 2.057, 2.061, 2.087], "H₂O": [2.28, 2.326]}, "ωB97M-V_chemical_potential_less_that_with_no_outer_waters_kJ_per_mol": -18.5}]}, {"species": "C₅H₉NO₂", "spin": "singlet", "the_ligands'_movable_protons_are_on": {"amine N": 1}, "most_positive_proton": {"on": "N", "ωB97M-V_charge_e": 0.379, "B3LYP-D4_bond_length_Å": 1.026}, "ωB97M-V_most_negative_donor's_charge_e": -0.75, "ωB97M-V_levels_eV": {"highest filled": -9.943, "lowest empty": 1.042}, "ωB97M-V_dipole_D": 14.95, "ωB97M-V_SMD_solvation_energy_kJ_per_mol": -148.9, "B3LYP-D4_zero_point_energy_kJ_per_mol": 382.3, "symmetry_number": 1, "searched": {"relaxations by the learned potential": 352, "constitutions ranked by DFT": 4, "forms that DFT began to relax": 12}, "its_clusters_with_outer_waters": [{"hydrogen_bonds_given_to_the_outer_waters": 1, "hydrogen_bonds_taken_from_them": 4, "ωB97M-V_charge_on_them_e": -0.17, "ωB97M-V_chemical_potential_less_that_with_no_outer_waters_kJ_per_mol": -0.9}, {"hydrogen_bonds_given_to_the_outer_waters": 1, "hydrogen_bonds_taken_from_them": 4, "ωB97M-V_charge_on_them_e": -0.16, "ωB97M-V_chemical_potential_less_that_with_no_outer_waters_kJ_per_mol": -3.7}, {"hydrogen_bonds_given_to_the_outer_waters": 1, "hydrogen_bonds_taken_from_them": 4, "ωB97M-V_charge_on_them_e": -0.17, "ωB97M-V_chemical_potential_less_that_with_no_outer_waters_kJ_per_mol": -1.1}]}, {"species": "[Hf(C₅H₉NO₂)(OH)₄(H₂O)]", "spin": "singlet", "coordination_number": 6, "shape": "octahedral", "opposite_each_other": ["H₂O and OH", "OH and OH", "OH and carboxyl O of C₅H₉NO₂"], "bonds_to_the_centre": [{"donor": "carboxyl O of C₅H₉NO₂", "B3LYP-D4_lengths_Å": [2.277], "ωB97M-V_bond_orders": [0.35]}, {"donor": "OH", "B3LYP-D4_lengths_Å": [2.034, 2.034, 2.046, 2.047], "ωB97M-V_bond_orders": [0.79, 0.78, 0.75, 0.75]}, {"donor": "H₂O", "B3LYP-D4_lengths_Å": [2.37], "ωB97M-V_bond_orders": [0.28]}], "ωB97M-V_charges_e": {"Hf": 1.67, "C₅H₉NO₂": 0.32, "OH, on average": -0.52, "H₂O": 0.08}, "the_ligands'_movable_protons_are_on": {"amine N": 1}, "most_positive_proton": {"on": "O", "ωB97M-V_charge_e": 0.422, "B3LYP-D4_bond_length_Å": 0.97}, "ωB97M-V_levels_eV": {"highest filled": -10.421, "lowest empty": 0.727}, "ωB97M-V_dipole_D": 27.49, "ωB97M-V_SMD_solvation_energy_kJ_per_mol": -280.6, "B3LYP-D4_zero_point_energy_kJ_per_mol": 577.7, "symmetry_number": 1, "searched": {"relaxations by the learned potential": 220, "constitutions ranked by DFT": 32, "forms that DFT began to relax": 9}, "other_forms": [{"form": "[Hf(C₅H₈NO₂)(OH)₃(H₂O)]", "spin": "singlet", "shape": "octahedral", "donors": {"carboxyl O of C₅H₈NO₂": 1, "amine N of C₅H₈NO₂": 1, "OH": 3, "H₂O": 1}, "free_energy_above_it_with_no_outer_waters_kJ_per_mol": {"ωB97M-V": -12.8, "PBE0-D3(BJ)": -12.5, "r²SCAN-D4": -3.9, "LC-ωPBE-D3(BJ)": -16.3}}, {"form": "[Hf(C₅H₈NO₂)(OH)₃(H₂O)₂]", "spin": "singlet", "shape": "pentagonal bipyramidal", "donors": {"carboxyl O of C₅H₈NO₂": 1, "amine N of C₅H₈NO₂": 1, "OH": 3, "H₂O": 2}, "free_energy_above_it_with_no_outer_waters_kJ_per_mol": {"ωB97M-V": 11.4, "PBE0-D3(BJ)": 20.5, "r²SCAN-D4": 21.0, "LC-ωPBE-D3(BJ)": 15.5}}], "B3LYP-D4_harmonic_wavenumbers_cm⁻¹": "20 25 46 68 75 90 104 118 134 146 153 156 177 185 199 201 216 221 227 235 267 309 345 369 386 400 443 457 484 506 522 536 564 572 580 626 673 778 835 843 867 911 927 938 954 992 1034 1040 1097 1166 1191 1231 1251 1289 1311 1344 1348 1351 1391 1443 1449 1462 1472 1562 1598 1625 3062 3078 3106 3134 3136 3149 3180 3212 3323 3490 3798 3832 3838 3855 3857", "B3LYP-D4_atoms_Å": "Hf 0.000 0.000 0.000; O -3.580 0.101 -0.877; C -3.072 -1.023 -0.661; O -1.892 -1.241 -0.260; C -3.933 -2.272 -0.885; C -3.393 -3.214 -1.977; C -4.073 -2.710 -3.255; C -5.489 -2.395 -2.785; N -5.288 -1.838 -1.393; H -4.058 -2.774 0.084; H -3.707 -4.245 -1.755; H -2.297 -3.189 -2.020; H -4.074 -3.453 -4.063; H -3.579 -1.797 -3.624; H -6.029 -1.655 -3.387; H -6.094 -3.305 -2.685; H -5.277 -0.803 -1.402; O 1.168 -1.665 -0.023; O -0.514 -0.047 1.981; O -0.116 0.144 -2.037; O -1.615 1.731 -0.120; O 1.415 1.434 0.279; H -0.901 0.149 -2.600; H -1.819 2.127 0.742; H 1.498 -2.066 0.793; H -1.391 -0.138 2.375; H 1.881 1.863 -0.452; H -6.042 -2.127 -0.759; H -2.454 1.280 -0.417", "forms_compared_with_outer_waters": {"about": "Each is from its own search, and as DFT left it. Their free energies are by ωB97M-V and the learned potential's vibrations, and are unsure by about 10 kJ/mol. ", "forms": [{"form": "[Hf(C₅H₉NO₂)(OH)₄(H₂O)]", "spin": "singlet", "shape": "octahedral", "donors": {"carboxyl O of C₅H₉NO₂": 1, "OH": 4, "H₂O": 1}, "the_ligands'_movable_protons_are_on": {"amine N": 1}, "free_energy_kJ_per_mol": 0}, {"form": "[Hf(C₅H₈NO₂)(OH)₃(H₂O)]", "spin": "singlet", "shape": "octahedral", "donors": {"carboxyl O of C₅H₈NO₂": 1, "amine N of C₅H₈NO₂": 1, "OH": 3, "H₂O": 1}, "free_energy_kJ_per_mol": 3}]}, "its_clusters_with_outer_waters": [{"hydrogen_bonds_given_to_the_outer_waters": 5, "hydrogen_bonds_taken_from_them": 6, "ωB97M-V_charge_on_them_e": -0.12, "B3LYP-D4_bonds_to_the_centre_Å": {"carboxyl O of C₅H₉NO₂": [2.244], "OH": [2.023, 2.024, 2.08, 2.086], "H₂O": [2.325]}, "ωB97M-V_chemical_potential_less_that_with_no_outer_waters_kJ_per_mol": -22.9}], "the_first_cluster's_B3LYP-D4_atoms_Å": "Hf 0.000 0.000 0.000; O -3.686 0.037 0.077; C -3.073 -1.036 -0.119; O -1.870 -1.128 -0.514; C -3.787 -2.360 0.119; C -4.344 -3.024 -1.173; C -5.873 -2.940 -1.029; C -6.093 -2.994 0.478; N -4.978 -2.144 1.002; H -3.094 -3.028 0.642; H -4.010 -4.070 -1.208; H -3.978 -2.521 -2.079; H -6.393 -3.755 -1.550; H -6.249 -1.983 -1.425; H -7.052 -2.592 0.827; H -5.952 -4.007 0.878; H -5.230 -1.146 0.944; O 1.075 -1.712 0.064; O -0.720 -0.172 1.950; O 0.193 0.250 -2.056; O -1.528 1.743 -0.185; O 1.409 1.366 0.497; H -0.415 0.771 -2.597; H -1.531 2.378 0.584; H 1.942 -1.828 -0.385; H -1.559 0.249 2.217; H 2.086 1.728 -0.114; H -4.713 -2.346 2.008; H -2.424 1.328 -0.179; O -3.952 -2.666 3.489; H -4.035 -1.834 4.013; H -2.992 -2.715 3.248; O 0.690 0.431 4.160; H 0.171 0.151 3.354; H 0.054 0.398 4.890; O -3.198 1.166 2.673; H -2.714 2.009 2.505; H -3.535 0.871 1.806; O -0.250 -3.998 0.573; H 0.255 -3.172 0.333; H -0.918 -4.092 -0.122; O -1.581 3.279 2.012; H -1.794 4.239 1.955; H -0.647 3.200 2.344; O 0.998 2.831 2.730; H 1.209 2.339 1.890; H 0.924 2.108 3.391; O 2.684 0.201 -2.894; H 1.702 0.218 -2.668; H 2.747 0.187 -3.861; O 3.407 2.280 -1.265; H 3.186 3.126 -1.681; H 3.222 1.599 -1.956; O 3.515 -1.875 -1.307; H 3.598 -2.691 -1.823; H 3.286 -1.175 -1.966; O -4.074 -0.236 4.834; H -4.969 0.056 5.062; H -3.791 0.353 4.092; O -1.289 -2.697 2.830; H -1.070 -1.779 2.524; H -1.008 -3.261 2.074; O -2.209 5.970 1.844; H -2.386 6.248 0.931; H -3.024 6.187 2.324"}], "run_times": ["a search by a learned potential (OrbMol-v2, with a cheap continuum), with single points by B3LYP-D4 in C-PCM water in PySCF, 4 runs (3 to 18 atoms): 18 to 164 s each on 8 vCPUs (AMD EPYC).", "relaxation of the likeliest forms by B3LYP-D4 in C-PCM water, in PySCF (18 atoms): 314 s on 8 vCPUs (AMD EPYC).", "a search by a learned potential (OrbMol-v2, with a cheap continuum), with single points and forces by B3LYP-D4 in C-PCM water in PySCF (21 atoms): 214 s on 8 vCPUs (AMD EPYC).", "relaxation of the likeliest forms by B3LYP-D4 in C-PCM water, in PySCF, 3 runs (3 to 17 atoms): 17 to 364 s each on 4 vCPUs (AMD EPYC).", "vibrations by B3LYP-D4 in C-PCM water, in PySCF, 2 runs (3 to 12 atoms): 5 to 464 s each on 4 vCPUs (AMD EPYC).", "def2-TZVPD single points in PySCF, in four functionals in SMD water, and in ωB97M-V also in C-PCM and a vacuum, 8 runs (3 to 26 atoms): 11 to 1,341 s each on 4 vCPUs (AMD EPYC, Intel Xeon).", "vibrations by B3LYP-D4 in C-PCM water, in PySCF, 5 runs (15 to 29 atoms): 143 to 1,530 s each on 16 vCPUs (AMD EPYC, Intel Xeon).", "a search for forms with more bound waters by a learned potential (OrbMol-v2, with a cheap continuum), with single points by B3LYP-D4 in C-PCM water in PySCF, 2 runs (21 to 35 atoms): 96 to 278 s each on 8 vCPUs (AMD EPYC).", "a search of outer waters by a learned potential (OrbMol-v2, with a cheap continuum), 8 runs (51 to 65 atoms): 575 to 1,446 s each on 32 vCPUs (AMD EPYC, Intel Xeon).", "relaxation with outer waters by B3LYP-D4 in C-PCM water, in PySCF, 9 runs (51 to 53 atoms): 526 to 1,146 s each on 16 vCPUs (AMD EPYC, Intel Xeon).", "a search of outer waters by a learned potential (OrbMol-v2, with a cheap continuum), with a closed-shell stand-in for the centre, 5 runs (51 to 65 atoms): 645 to 1,913 s each on 32 vCPUs (AMD EPYC, Intel Xeon).", "vibrations with outer waters by B3LYP-D4 in C-PCM water, in PySCF, 16 runs (51 to 65 atoms): 1,233 to 4,821 s each on 32 vCPUs (AMD EPYC, Intel Xeon).", "def2-TZVPD single points in PySCF, in three functionals in SMD water, 6 runs (51 to 53 atoms): 855 to 1,152 s each on 16 vCPUs (AMD EPYC, Intel Xeon).", "a search by a learned potential (OrbMol-v2, with a cheap continuum), with single points and forces by B3LYP-D4 in C-PCM water in PySCF (35 atoms): 801 s on 16 vCPUs (AMD EPYC).", "relaxation of the likeliest forms by B3LYP-D4 in C-PCM water, in PySCF (29 atoms): 1,787 s on 16 vCPUs (Intel Xeon).", "def2-TZVPD single points in PySCF, in four functionals in SMD water, and in ωB97M-V also in C-PCM and a vacuum, 2 runs (29 atoms): 965 to 999 s each on 8 vCPUs (AMD EPYC).", "relaxation with outer waters by B3LYP-D4 in C-PCM water, in PySCF, 4 runs (62 to 65 atoms): 720 to 2,002 s each on 32 vCPUs (AMD EPYC, Intel Xeon).", "def2-TZVPD single points in PySCF, in three functionals in SMD water, 2 runs (62 to 65 atoms): 995 to 1,086 s each on 32 vCPUs (AMD EPYC)."]}